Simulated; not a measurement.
{"formula": "Zr4O5N2", "space_group": "P1", "property": "spin–orbit splittings at the band edges", "method": {"name": "r²SCAN with spin–orbit coupling", "program": "dft", "known_error": "In our tests on 11 semiconductors with no atom heavier than tellurium, r²SCAN's split-off energies were typically 5% under the measured ones (in Carrier and Wei, arXiv:cond-mat/0403409), while its gaps are usually too narrow, and its spin splittings have had only one test against measurement (Sakano et al., arXiv:1205.3005)."}, "notes": ["The bands, and so the gap, were made self-consistent with spin–orbit coupling, with no atom moved.", "Coordinates of k are in the reciprocal axes of the conventional cell.", "The remaining notes are on the crystal's structure and ground state.", "The gap in r²SCAN is typically 20 to 30% too narrow, by our tests."], "structure": {"cell": {"a": 8.781, "b": 8.805, "c": 8.811, "alpha": 109.35, "beta": 109.51, "gamma": 109.26}, "sites": [["Zr", "1a", 0, 0, 0], ["Zr", "1a", 0.0034, 0.2608, 0.7735], ["Zr", "1a", 0.2106, 0.2032, 0.4728], ["Zr", "1a", 0.2158, 0.4821, 0.2612], ["Zr", "1a", 0.2394, 0.0073, 0.7695], ["Zr", "1a", 0.2589, 0.7171, 0.013], ["Zr", "1a", 0.4569, 0.9554, 0.5013], ["Zr", "1a", 0.4738, 0.1744, 0.2266], ["Zr", "1a", 0.4902, 0.4745, 0.9646], ["Zr", "1a", 0.5096, 0.7127, 0.7313], ["Zr", "1a", 0.7087, 0.4233, 0.7007], ["Zr", "1a", 0.7178, 0.2209, 0.9794], ["Zr", "1a", 0.7286, 0.9477, 0.1983], ["Zr", "1a", 0.7517, 0.709, 0.5199], ["Zr", "1a", 0.9422, 0.4323, 0.476], ["Zr", "1a", 0.973, 0.7229, 0.2742], ["O", "1a", 0.0103, 0.7147, 0.5305], ["O", "1a", 0.1932, 0.7148, 0.227], ["O", "1a", 0.2148, 0.4787, 0.5098], ["O", "1a", 0.2163, 0.9736, 0.5067], ["O", "1a", 0.2334, 0.2445, 0.7408], ["O", "1a", 0.2561, 0.2546, 0.248], ["O", "1a", 0.277, 0.4797, 0.0409], ["O", "1a", 0.434, 0.9268, 0.7343], ["O", "1a", 0.4445, 0.179, 0.4624], ["O", "1a", 0.481, 0.4522, 0.7112], ["O", "1a", 0.5142, 0.9521, 0.2761], ["O", "1a", 0.7191, 0.1865, 0.2196], ["O", "1a", 0.721, 0.7149, 0.2664], ["O", "1a", 0.7349, 0.9749, 0.9636], ["O", "1a", 0.7597, 0.5055, 0.9877], ["O", "1a", 0.7743, 0.7186, 0.7745], ["O", "1a", 0.9422, 0.1786, 0.4828], ["O", "1a", 0.9555, 0.4596, 0.2408], ["O", "1a", 0.9666, 0.9844, 0.7248], ["O", "1a", 0.9919, 0.2427, 0.0052], ["N", "1a", 0.0038, 0.4976, 0.7626], ["N", "1a", 0.2172, 0.9348, 0.9803], ["N", "1a", 0.4711, 0.7158, 0.9587], ["N", "1a", 0.4882, 0.2475, 0.0077], ["N", "1a", 0.4983, 0.7116, 0.4757], ["N", "1a", 0.6956, 0.4426, 0.4579], ["N", "1a", 0.7144, 0.1842, 0.7177], ["N", "1a", 0.9818, 0.9486, 0.2128]], "relaxed_in": "r²SCAN", "starting_structure": "a calculated one from the Alexandria database"}, "values": {"r²SCAN_gap_without_the_coupling_eV": 2.9, "r²SCAN_gap_with_the_coupling_eV": 2.9, "valence_top_at": "near k = (−0.5, 0.5, 0.46)", "conduction_bottom_at": "Γ", "valence_spin_splitting_meV": 4, "valence_spin_splitting_coefficient_α_eV_Å": 0.07, "conduction_spin_splitting_meV": 0, "conduction_spin_splitting_coefficient_α_eV_Å": "under 0.05"}, "ground_state": {"method": "r²SCAN", "program": "dft", "energy_above_hull_meV_per_atom": 7, "magnetic_order": "none"}, "notes_on_the_results": {"notes": ["Without the coupling, neither edge is a threefold level that lies clear of the other bands, so no split-off energy is given.", "Spins at the valence edge: the band's two branches lie 4.2 meV apart. The edge lies 0.036 Å⁻¹ from the zone-boundary point k = (−0.5, 0.5, 0.5), where time reversal makes them meet, and 1.1 meV higher than the band there. Near that point they part by 2αk, with a linear coefficient α of 0.07 eV Å roughly along [2 3 3] and next to nothing across it. The spins keep mostly to one axis, roughly along [2 −3 −2]. Their component along it makes up 99% of their squared length, with each direction of k weighted by its splitting squared. Rashba's pattern makes up 33% of the spins' squared length, with the same weights.", "Spins at the conduction edge: the band's two branches lie within 1 meV of each other. Near Γ they have no splitting that is linear in k, or one with a coefficient under 0.05 eV Å. The fit gives about 0.025, which is too small to be resolved here.", "The remaining notes are on the crystal's structure and ground state.", "Another structure of this formula, one from the Materials Project in space group I4cm, lies 6 meV per atom below the crystal."]}, "run_times": {"this_property": ["r²SCAN+SOC single point with band energies (44 atoms, 3×3×3 k-mesh, with a search for the band edges over many further k-points): 5.0 min on 16 vCPUs (AMD EPYC)."]}}